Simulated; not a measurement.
{"formula": "Nd2Co(SO4)2(TeO3)2", "space_group": "P-1", "property": "band gap", "method": {"name": "HSE06, without phonons or spin–orbit coupling, but for the values that name the coupling", "program": "our DFT code", "known_error": "In our tests on 44 magnetic insulators of 3d metals, HSE06 missed the measured gap, mostly an edge of absorption, by 0.7 eV on average, and was usually too wide."}, "notes": ["The least direct gap is taken within one spin.", "HSE06's band edges were sought on its k-mesh, at points where the ground state's bands lie at or near their edges, and where its own levels pointed to a narrower gap. So a place that symmetry doesn't fix is usually taken from those bands, and is only rough.", "Real 4f levels can lie within the gap, and absorb light below it.", "Excitations within a partly filled d shell can absorb light far below this gap.", "That is with the moments along c, and is only an estimate, since a magnet's band edges may be other states in the two methods.", "Coordinates of k are in the reciprocal axes of the conventional cell.", "The remaining notes are on the crystal's structure and ground state.", "Nd is calculated as trivalent, with its 4f electrons held in the core, so their moment and levels are left out. Its PAW file is pslibrary's, regenerated with an added f projector that was set by agreement with VASP.", "VASP's runs for spin–orbit coupling didn't start from the ground state's filling of the orbitals, and with a U they may have ended in others.", "The ground state's values with spin–orbit coupling are our DFT code's without it, plus the changes that VASP finds in r²SCAN+U, since our DFT code can't add it with our PAW files that hold 4f electrons in the core.", "r²SCAN+U can choose the wrong magnetic order, or give one to a crystal that really has none."], "caution": "The crystal's structure or ground state is in some doubt; see the notes after the results.", "values": {"band_gap_eV": 4.65, "gap_type": "indirect", "valence_top_at": "zone-boundary point k = (0.5, 0, 0.5)", "conduction_bottom_at": "Γ", "least_direct_gap_eV": 4.74, "least_direct_gap_at": "near k = (0.03, 0.07, 0.39)", "band_gap_with_spin_orbit_eV": 4.64, "sizes_of_the_largest_moments_within_atomic_spheres_μB": {"Co": 2.63}}, "structure": {"cell": {"a": 5.381, "b": 7.978, "c": 8.253, "alpha": 64.88, "beta": 72.52, "gamma": 86.88}, "sites": [["Nd", "2i", 0.092, 0.2499, 0.518], ["Co", "1a", 0, 0, 0], ["Te", "2i", 0.4777, 0.7347, 0.1542], ["S", "2i", 0.2162, 0.7519, 0.7537], ["O", "2i", 0.0662, 0.5959, 0.7656], ["O", "2i", 0.1183, 0.7806, 0.9257], ["O", "2i", 0.179, 0.919, 0.5883], ["O", "2i", 0.2519, 0.9241, 0.1616], ["O", "2i", 0.2554, 0.5694, 0.3897], ["O", "2i", 0.2824, 0.1891, 0.7606], ["O", "2i", 0.4958, 0.7206, 0.7201]], "relaxed_in": "r²SCAN+U (U = 2.3 eV on Co)", "starting_structure": "a calculated one from the Materials Project"}, "ground_state": {"method": "r²SCAN+U", "program": "our DFT code", "energy_above_hull_meV_per_atom": 0, "band_gap_eV": 3.62, "band_gap_with_spin_orbit_eV": 3.6, "magnetic_order_without_4f_moments": "ferromagnetic", "kind_of_order_is_decided_in_this_method": false}, "notes_on_the_results": {"notes": ["Both edges belong to the minority spin.", "The gap with spin–orbit coupling is HSE06's, less the 0.01 eV that the coupling takes from the gap in VASP's r²SCAN+U on this structure.", "The remaining notes are on the crystal's structure and ground state.", "The magnetic order is undecided, since the lowest states are too close to rank with confidence.", "The gap depends on the order: in r²SCAN+U and on the same k-points, another state, with opposed spins and no net moment, has a gap that is 0.10 eV wider."]}, "run_times": {"this_property": ["Our DFT code, HSE06 single point with band energies (21 atoms, 24 k-points, bands at 6 k-points, spin-polarised): 11 min on 16 vCPUs (AMD EPYC)."]}}